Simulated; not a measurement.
{"formula": "LaUO2(CN2)", "space_group": "Cm", "property": "band gap", "method": {"name": "HSE06, without phonons or spin–orbit coupling", "program": "dft", "known_error": "We have no test on such magnets, and in our tests on four magnetic dioxides of actinides HSE06 missed the measured gap by 0.3 eV on average."}, "notes": ["Whether the gap is direct is judged in the zone of the magnetic cell, which is twice as large as the crystal's primitive cell and folds its bands.", "Spin–orbit coupling, which is left out, splits a partly filled f shell, and may change this gap markedly.", "The remaining notes are on the crystal's structure and ground state.", "A partly filled 5f shell has several states in r²SCAN, and a calculation can end in one that is up to 0.1 eV per atom above the lowest, with another gap and another ranking of the magnetic orders. An order of the 5f electrons can distort a crystal far more here than it really does: in our tests it strained a cubic one by 3.5%.", "The ground state's moments on uranium are the spins alone, without the orbital moments that spin–orbit coupling brings. The real moments on uranium, and their order, may be quite different, or they may vanish.", "r²SCAN puts the filled 5f levels of uranium too high and the empty ones too low, so the real gap may be much wider than r²SCAN's.", "r²SCAN can choose the wrong magnetic order, or give one to a crystal that really has none."], "values": {"band_gap_eV": 1.51, "gap_type": "indirect, but nearly direct", "least_direct_gap_eV": 1.53, "band_gap_with_spin_orbit_eV": null}, "structure": {"cell": {"a": 6.871, "b": 3.956, "c": 8.293, "beta": 92.4}, "sites": [["La", "2a", 0, 0, 0], ["U", "2a", 0.344, 0, 0.3628], ["C", "2a", 0.6837, 0, 0.6832], ["O", "2a", 0.0185, 0, 0.2945], ["O", "2a", 0.3375, 0, 0.0875], ["N", "2a", 0.6541, 0, 0.8288], ["N", "2a", 0.7137, 0, 0.5383]], "relaxed_in": "r²SCAN", "starting_structure": "a calculated one from the Open Quantum Materials Database"}, "ground_state": {"method": "r²SCAN", "program": "dft", "energy_above_hull_meV_per_atom": 178, "band_gap_eV": 0.65, "band_gap_with_spin_orbit_eV": 0.51, "magnetic_order": "antiferromagnetic"}, "notes_on_the_results": {"notes": ["HSE06 with spin–orbit coupling isn't set up here for magnets. The change that the coupling makes in r²SCAN would leave a gap of 1.37 eV, but what it does to this partly filled shell there needn't hold in HSE06.", "The remaining notes are on the crystal's structure and ground state.", "The crystal's relaxation began in space group P3m1 with 7 atoms in the primitive cell, and didn't keep that symmetry."]}, "run_times": {"this_property": ["HSE06 single point with band energies, 2 runs (14 atoms, 36 k-points, bands at 6 k-points, spin-polarised): 6.1 to 7.8 min each on 16 vCPUs.", "PBEsol+U single point, 2 runs (14 atoms, 18 k-points, spin-polarised): 17 to 32 s each on 4 vCPUs (Intel Xeon).", "PBEsol+U search for the lowest filling of the orbitals (14 atoms, 18 k-points, spin-polarised, light settings): 86 s on 4 vCPUs (Intel Xeon).", "Together these used 3.9 vCPU-hours."]}}